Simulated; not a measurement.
{"formula": "Cs2SnBr6", "space_group": "Fm-3m", "property": "formation and cohesive energy", "units": {"formation energy": "eV per atom", "cohesive energy": "eV per atom"}, "notes": ["These energies are for 0 K, without zero-point motion, and without spin–orbit coupling unless their method names it.", "The starting structure is a calculated one from the Materials Project, with 9 atoms in the primitive cell.", "A method without structure_from relaxed the crystal itself. Its time sums all of its runs on this crystal, with any search of magnetic orders. A method with structure_from starts from that ground state, whose runs its time leaves out, and so does one with relaxed_again_from, which then relaxes the crystal by its own method. Runs on elements and free atoms, which many crystals share, are mostly left out too. Machines differ, so like runs' times can differ severalfold. K-points are counted before symmetry."], "calculated": {"the local density approximation": [{"method": "LDA", "program": "our DFT code", "notes": ["Its PAW files were made for PBE, and in tests two programs' LDA formation energies typically differed by 0.01 eV per atom, and by 0.02 in oxides."], "values": {"formation energy": -1.268}, "vCPU_hours": 0.043, "longest_run": "Our DFT code, LDA single point (9 atoms, 3×3×3 k-mesh, spin-polarised): 8 s on 4 vCPUs (AMD EPYC)"}], "GGAs": [{"method": "AM05", "program": "VASP 6.6.1", "values": {"formation energy": -1.244}}, {"method": "BLYP", "program": "our DFT code", "values": {"formation energy": -1.257}, "vCPU_hours": 0.047, "longest_run": "Our DFT code, BLYP relaxation (9 atoms, 3×3×3 k-mesh, 6 steps): 12 s on 4 vCPUs (Intel Xeon)"}, {"method": "PBE", "program": "VASP 6.6.1", "values": {"formation energy": -1.265}}, {"method": "PBE", "program": "our DFT code", "values": {"formation energy": -1.265}, "vCPU_hours": 0.039, "longest_run": "Our DFT code, PBE single point (9 atoms, 3×3×3 k-mesh, spin-polarised): 9 s on 4 vCPUs (AMD EPYC)"}, {"method": "PBEsol", "program": "our DFT code", "values": {"formation energy": -1.261}, "vCPU_hours": 0.032, "longest_run": "Our DFT code, PBEsol single point (9 atoms, 3×3×3 k-mesh, spin-polarised): 9 s on 4 vCPUs (AMD EPYC)"}, {"method": "PBEsol", "program": "VASP 6.6.1", "values": {"formation energy": -1.261}}, {"method": "revPBE", "program": "our DFT code", "values": {"formation energy": -1.252}, "vCPU_hours": 0.043, "longest_run": "Our DFT code, revPBE single point (9 atoms, 3×3×3 k-mesh, spin-polarised): 9 s on 4 vCPUs (AMD EPYC)"}, {"method": "RPBE", "program": "our DFT code", "values": {"formation energy": -1.253}, "vCPU_hours": 0.05, "longest_run": "Our DFT code, RPBE relaxation (9 atoms, 3×3×3 k-mesh, 7 steps): 13 s on 4 vCPUs (Intel Xeon)"}], "GGAs with dispersion forces": [{"method": "BEEF-vdW", "program": "VASP 6.6.1", "values": {"formation energy": -1.318}}, {"method": "optB86b-vdW", "program": "VASP 6.6.1", "values": {"formation energy": -1.311}}, {"method": "optB88-vdW", "program": "VASP 6.6.1", "values": {"formation energy": -1.326}}, {"method": "PBE+D3", "program": "our DFT code", "values": {"formation energy": -1.291}, "vCPU_hours": 0.04, "longest_run": "Our DFT code, PBE+D3 single point (9 atoms, 3×3×3 k-mesh, spin-polarised): 9 s on 4 vCPUs (AMD EPYC)"}, {"method": "rev-vdW-DF2", "program": "VASP 6.6.1", "values": {"formation energy": -1.296}}, {"method": "revPBE+D3", "program": "our DFT code", "values": {"formation energy": -1.298}, "vCPU_hours": 0.037, "longest_run": "Our DFT code, revPBE+D3 single point (9 atoms, 3×3×3 k-mesh, spin-polarised): 9 s on 4 vCPUs (AMD EPYC)"}, {"method": "rVV10", "program": "VASP 6.6.1", "values": {"formation energy": -1.274}}, {"method": "vdW-DF-cx", "program": "VASP 6.6.1", "values": {"formation energy": -1.303}}, {"method": "vdW-DF2", "program": "VASP 6.6.1", "values": {"formation energy": -1.298}}, {"method": "vdW-DF3-opt2", "program": "VASP 6.6.1", "values": {"formation energy": -1.293}}], "meta-GGAs": [{"method": "LAK", "program": "VASP 6.6.1", "values": {"formation energy": -1.428}}, {"method": "MS2", "program": "VASP 6.6.1", "values": {"formation energy": -1.342}}, {"method": "r²SCAN", "program": "our DFT code", "values": {"formation energy": -1.449, "cohesive energy": 2.85}, "vCPU_hours": 0.03, "H100_GPU_hours": 0.00073, "longest_run": "Our DFT code, r²SCAN relaxation (9 atoms, 3×3×3 k-mesh, 5 steps): 7 s on 4 vCPUs (Intel Xeon 6975P-C)"}, {"method": "r²SCAN", "program": "VASP 6.6.1", "values": {"formation energy": -1.45, "cohesive energy": 2.84}}, {"method": "r²SCAN", "program": "ABINIT 10.8.3", "values": {"formation energy": -1.447}}, {"method": "r²SCAN+D3", "program": "our DFT code", "values": {"formation energy": -1.459}, "vCPU_hours": 0.039, "longest_run": "Our DFT code, r²SCAN+D3 relaxation (9 atoms, 3×3×3 k-mesh, 5 steps): 11 s on 4 vCPUs (AMD EPYC)"}, {"method": "r²SCAN+D4", "program": "our DFT code", "values": {"formation energy": -1.445}, "vCPU_hours": 0.039, "longest_run": "Our DFT code, r²SCAN+D4 single point with band energies (9 atoms, 3×3×3 k-mesh, bands at 20 k-points): 9 s on 4 vCPUs (Intel Xeon)"}, {"method": "r²SCAN+rVV10", "program": "our DFT code", "values": {"formation energy": -1.46, "cohesive energy": 3.01}, "vCPU_hours": 0.05, "longest_run": "Our DFT code, r²SCAN+rVV10 relaxation (9 atoms, 3×3×3 k-mesh, 7 steps): 10 s on 4 vCPUs (AMD EPYC)"}, {"method": "SCAN", "program": "VASP 6.6.1", "values": {"formation energy": -1.408}}, {"method": "r²SCAN+rVV10, corrected for spin–orbit coupling", "program": "our DFT code", "structure_from": "r²SCAN+rVV10", "spin_orbit_shift_from": {"formation energy": "r²SCAN+rVV10+SOC in our DFT code"}, "values": {"formation energy": -1.456}, "vCPU_hours": 0.027, "longest_run": "Our DFT code, r²SCAN+rVV10+SOC single point with band energies (9 atoms, 3×3×3 k-mesh, bands at 6 k-points): 6 s on 16 vCPUs (AMD EPYC)"}, {"method": "r²SCAN, corrected for spin–orbit coupling", "program": "our DFT code", "structure_from": "r²SCAN", "spin_orbit_shift_from": {"formation energy": "r²SCAN+SOC in our DFT code"}, "values": {"formation energy": -1.445}, "vCPU_hours": 0.017, "longest_run": "Our DFT code, r²SCAN+SOC single point with band energies (9 atoms, 16 k-points, bands at 6 k-points): 15 s on 4 vCPUs (Intel Xeon Platinum 8259CL)"}], "hybrid functionals": [{"method": "B3LYP", "program": "our DFT code", "values": {"formation energy": -1.365}, "vCPU_hours": 0.2, "H100_GPU_hours": 0.00073, "longest_run": "Our DFT code, B3LYP relaxation (9 atoms, 16 k-points, 5 steps): 23 s on 16 vCPUs (AMD EPYC)"}, {"method": "HSE06", "program": "our DFT code", "values": {"formation energy": -1.373}, "vCPU_hours": 0.19, "H100_GPU_hours": 0.00073, "longest_run": "Our DFT code, HSE06 relaxation (9 atoms, 16 k-points, 5 steps): 22 s on 16 vCPUs (AMD EPYC)"}, {"method": "HSE06", "program": "VASP 6.6.1", "values": {"formation energy": -1.376}}, {"method": "HSE06+D3", "program": "our DFT code", "values": {"formation energy": -1.434}, "vCPU_hours": 0.15, "longest_run": "Our DFT code, HSE06+D3 relaxation (9 atoms, 16 k-points, 4 steps): 12 s on 16 vCPUs (AMD EPYC)"}, {"method": "HSEsol", "program": "our DFT code", "values": {"formation energy": -1.384}, "vCPU_hours": 0.42, "H100_GPU_hours": 0.00073, "longest_run": "Our DFT code, HSEsol relaxation (9 atoms, 16 k-points, 5 steps): 67 s on 16 vCPUs (Intel Xeon)"}, {"method": "PBE0", "program": "our DFT code", "values": {"formation energy": -1.385}, "vCPU_hours": 0.16, "H100_GPU_hours": 0.00073, "longest_run": "Our DFT code, PBE0 relaxation (9 atoms, 16 k-points, 5 steps): 16 s on 16 vCPUs (AMD EPYC)"}, {"method": "r²SCAN0", "program": "our DFT code", "values": {"formation energy": -1.495}, "vCPU_hours": 0.17, "H100_GPU_hours": 0.00073, "longest_run": "Our DFT code, r²SCAN0 relaxation (9 atoms, 16 k-points, 4 steps): 19 s on 16 vCPUs (AMD EPYC)"}, {"method": "r²SCANh", "program": "our DFT code", "values": {"formation energy": -1.471}, "vCPU_hours": 0.18, "H100_GPU_hours": 0.00073, "longest_run": "Our DFT code, r²SCANh relaxation (9 atoms, 16 k-points, 4 steps): 23 s on 16 vCPUs (AMD EPYC)"}, {"method": "HSE06, corrected for spin–orbit coupling", "program": "our DFT code", "structure_from": "HSE06", "spin_orbit_shift_from": {"formation energy": "r²SCAN+SOC in our DFT code"}, "values": {"formation energy": -1.37}, "vCPU_hours": 0.13, "longest_run": "Our DFT code, HSE06+SOC single point (9 atoms, 16 k-points): 28 s on 16 vCPUs (AMD EPYC)"}]}, "without_a_value": [{"methods": ["revTPSS in VASP"], "why": "Our set-up doesn't run it."}, {"methods": ["r²SCAN-L in VASP"], "why": "Our set-up doesn't run it."}, {"methods": ["OFR2 in VASP"], "why": "Our set-up doesn't run it."}]}